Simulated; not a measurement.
{"series": "A free film of a compound in the phase non-polar orthorhombic (Pbcn) with (100) faces, 5 layers of cations thick, at its crystal's own lattice, bare", "what_changes": "the compound", "about": "These values are gathered from the members' own records, and the series may have further members that aren't given here. A pair of members is compared in the methods that have both. The methods disagree on it if two put it in opposite orders, each by more than any stated margin, and it's otherwise too close to tell if one is within that margin. Signs are counted likewise. A percentage is null where the mean size is within the margin. Agreement between methods doesn't show that they're right.", "quantities": [{"quantity": "the mean surface energy of its two faces, in J/m²", "methods_and_checks": ["Single points, in VASP unless another code is named, on r²SCAN+rVV10 structures that the learned potential PET-MAD searched, at 0 K with static nuclei. One-shot HSE06 is HSE06's energy and levels on r²SCAN+rVV10's orbitals, without self-consistency. r²SCAN+rVV10's bare surface energies, as means over Wulff shapes, against 17 measured on oxides, nearly all by calorimetry on powders: 28% off on average (our mark is 25%), and 7 are too large in size; the changes between them are 79% off (mark 50%), and 37 of 49 go the right way. This missed our marks. The measurements disagree too: monoclinic ZrO2 has 3.45 J/m² by its heat of solution (Radha et al., 2009), and 1.93 by that of adsorbing water (Drazin and Castro, 2015). r²SCAN+rVV10's shifts of the outer atoms, against 18 from diffraction on TiO2, Al2O3, MgO and ZnO: 64% off on average (our mark is 40%), and 12 are too large in size; 16 of 18 have the right sign. This missed our marks. A search with twice the effort, from another seed, found a lower form, by over 0.02 J/m², in 0 of 40 bare films that keep their phase. The largest gain was 0.00 J/m², or 0% of their mean surface energy. The records give the forms so found, but a film with no such start may have missed as much."], "members": [{"member": "HfO2", "note": "A film that we count as having left this phase is 0.45 J/m² lower in r²SCAN+rVV10. Any faces with which it leaves its phase are passed over, so its faces needn't be those that it has at other thicknesses.", "r²SCAN+rVV10": 2.346, "r²SCAN": 2.116, "PBEsol": 1.931, "LDA": 2.126, "one-shot HSE06": 1.949, "HSE06": 1.941}, {"member": "ZrO2", "note": "A film that we count as having left this phase is 0.55 J/m² lower in r²SCAN+rVV10. ZrO2's free Pbcn crystal isn't quite a minimum in r²SCAN+rVV10. Any faces with which it leaves its phase are passed over, so its faces needn't be those that it has at other thicknesses.", "r²SCAN+rVV10": 2.178, "r²SCAN": 1.982, "PBEsol": 1.799, "LDA": 1.998, "one-shot HSE06": 1.942, "HSE06": 1.933}, {"member": "Hf0.5Zr0.5O2", "note": "A film that we count as having left this phase is 0.48 J/m² lower in r²SCAN+rVV10. Any faces with which it leaves its phase are passed over, so its faces needn't be those that it has at other thicknesses.", "r²SCAN+rVV10": 2.257, "r²SCAN": 2.035, "PBEsol": 1.858, "LDA": 2.058, "one-shot HSE06": 1.887, "HSE06": 1.881, "PBEsol in Quantum ESPRESSO": 1.856}], "agreement": {"margin": 0.02, "all methods": {"on_each_member's_sign": {"agree": 3, "disagree": 0}, "on_each_pair's_order": {"agree": 1, "disagree": 1, "too_close_to_tell": 1}}, "r²SCAN against r²SCAN+rVV10": {"on_each_member's_sign": {"agree": 3, "disagree": 0}, "on_each_pair's_order": {"agree": 3, "disagree": 0}, "mean_difference": -0.216, "mean_absolute_difference_as_percent_of_the_mean_size": 9.6, "mean_absolute_difference_in_changes_between_members_as_percent_of_their_mean_size": 20.2}, "PBEsol against r²SCAN+rVV10": {"on_each_member's_sign": {"agree": 3, "disagree": 0}, "on_each_pair's_order": {"agree": 3, "disagree": 0}, "mean_difference": -0.398, "mean_absolute_difference_as_percent_of_the_mean_size": 17.6, "mean_absolute_difference_in_changes_between_members_as_percent_of_their_mean_size": 21.4}, "LDA against r²SCAN+rVV10": {"on_each_member's_sign": {"agree": 3, "disagree": 0}, "on_each_pair's_order": {"agree": 3, "disagree": 0}, "mean_difference": -0.2, "mean_absolute_difference_as_percent_of_the_mean_size": 8.8, "mean_absolute_difference_in_changes_between_members_as_percent_of_their_mean_size": 23.8}, "one-shot HSE06 against r²SCAN+rVV10": {"on_each_member's_sign": {"agree": 3, "disagree": 0}, "on_each_pair's_order": {"agree": 1, "disagree": 1, "too_close_to_tell": 1}, "mean_difference": -0.334, "mean_absolute_difference_as_percent_of_the_mean_size": 14.8, "mean_absolute_difference_in_changes_between_members_as_percent_of_their_mean_size": 95.8}, "HSE06 against r²SCAN+rVV10": {"on_each_member's_sign": {"agree": 3, "disagree": 0}, "on_each_pair's_order": {"agree": 1, "disagree": 1, "too_close_to_tell": 1}, "mean_difference": -0.342, "mean_absolute_difference_as_percent_of_the_mean_size": 15.1, "mean_absolute_difference_in_changes_between_members_as_percent_of_their_mean_size": 95.2}}}, {"quantity": "the film's energy over the compound's usual crystal, in meV per cation", "methods_and_checks": ["Single points, in VASP unless another code is named, on r²SCAN+rVV10 structures that the learned potential PET-MAD searched, at 0 K with static nuclei. One-shot HSE06 is HSE06's energy and levels on r²SCAN+rVV10's orbitals, without self-consistency. r²SCAN+rVV10's bare surface energies, as means over Wulff shapes, against 17 measured on oxides, nearly all by calorimetry on powders: 28% off on average (our mark is 25%), and 7 are too large in size; the changes between them are 79% off (mark 50%), and 37 of 49 go the right way. This missed our marks. The measurements disagree too: monoclinic ZrO2 has 3.45 J/m² by its heat of solution (Radha et al., 2009), and 1.93 by that of adsorbing water (Drazin and Castro, 2015). r²SCAN+rVV10's shifts of the outer atoms, against 18 from diffraction on TiO2, Al2O3, MgO and ZnO: 64% off on average (our mark is 40%), and 12 are too large in size; 16 of 18 have the right sign. This missed our marks. A search with twice the effort, from another seed, found a lower form, by over 0.02 J/m², in 0 of 40 bare films that keep their phase. The largest gain was 0.00 J/m², or 0% of their mean surface energy. The records give the forms so found, but a film with no such start may have missed as much."], "members": [{"member": "HfO2", "note": "A film that we count as having left this phase is 0.45 J/m² lower in r²SCAN+rVV10. Any faces with which it leaves its phase are passed over, so its faces needn't be those that it has at other thicknesses.", "r²SCAN+rVV10": 990.4, "r²SCAN": 877.3, "PBEsol": 849.1, "LDA": 973.1, "one-shot HSE06": 788.1, "HSE06": 785.2}, {"member": "ZrO2", "note": "A film that we count as having left this phase is 0.55 J/m² lower in r²SCAN+rVV10. ZrO2's free Pbcn crystal isn't quite a minimum in r²SCAN+rVV10. Any faces with which it leaves its phase are passed over, so its faces needn't be those that it has at other thicknesses.", "r²SCAN+rVV10": 933.7, "r²SCAN": 846.1, "PBEsol": 813.0, "LDA": 924.1, "one-shot HSE06": 814.2, "HSE06": 814.4}, {"member": "Hf0.5Zr0.5O2", "note": "A film that we count as having left this phase is 0.48 J/m² lower in r²SCAN+rVV10. Any faces with which it leaves its phase are passed over, so its faces needn't be those that it has at other thicknesses.", "r²SCAN+rVV10": 967.5, "r²SCAN": 860.9, "PBEsol": 834.3, "LDA": 956.4, "one-shot HSE06": 780.7, "HSE06": 780.4}], "agreement": {"margin": 3.0, "all methods": {"on_each_member's_sign": {"agree": 3, "disagree": 0}, "on_each_pair's_order": {"agree": 1, "disagree": 2}}, "r²SCAN against r²SCAN+rVV10": {"on_each_member's_sign": {"agree": 3, "disagree": 0}, "on_each_pair's_order": {"agree": 3, "disagree": 0}, "mean_difference": -102.0, "mean_absolute_difference_as_percent_of_the_mean_size": 10.6, "mean_absolute_difference_in_changes_between_members_as_percent_of_their_mean_size": 45.0}, "PBEsol against r²SCAN+rVV10": {"on_each_member's_sign": {"agree": 3, "disagree": 0}, "on_each_pair's_order": {"agree": 3, "disagree": 0}, "mean_difference": -132.0, "mean_absolute_difference_as_percent_of_the_mean_size": 13.7, "mean_absolute_difference_in_changes_between_members_as_percent_of_their_mean_size": 36.3}, "LDA against r²SCAN+rVV10": {"on_each_member's_sign": {"agree": 3, "disagree": 0}, "on_each_pair's_order": {"agree": 3, "disagree": 0}, "mean_difference": -12.7, "mean_absolute_difference_as_percent_of_the_mean_size": 1.3, "mean_absolute_difference_in_changes_between_members_as_percent_of_their_mean_size": 13.6}, "one-shot HSE06 against r²SCAN+rVV10": {"on_each_member's_sign": {"agree": 3, "disagree": 0}, "on_each_pair's_order": {"agree": 1, "disagree": 2}, "mean_difference": -170.0, "mean_absolute_difference_as_percent_of_the_mean_size": 17.6, "mean_absolute_difference_in_changes_between_members_as_percent_of_their_mean_size": 146.0}, "HSE06 against r²SCAN+rVV10": {"on_each_member's_sign": {"agree": 3, "disagree": 0}, "on_each_pair's_order": {"agree": 1, "disagree": 2}, "mean_difference": -171.0, "mean_absolute_difference_as_percent_of_the_mean_size": 17.7, "mean_absolute_difference_in_changes_between_members_as_percent_of_their_mean_size": 151.5}}}, {"quantity": "the film's gap, in eV", "methods_and_checks": ["Single points, in VASP unless another code is named, on r²SCAN+rVV10 structures that the learned potential PET-MAD searched, at 0 K with static nuclei. One-shot HSE06 is HSE06's energy and levels on r²SCAN+rVV10's orbitals, without self-consistency. The crystals' ionisation energies in HSE06, one-shot or self-consistent, against 9 from photoemission on oxides and GaN: 7% off on average (our mark is 10%), and 3 are too large in size; the changes between them are 71% off (mark 50%), and 24 of 27 go the right way. This missed our marks. A search with twice the effort, from another seed, found a lower form, by over 0.02 J/m², in 0 of 40 bare films that keep their phase. The largest gain was 0.00 J/m², or 0% of their mean surface energy. The records give the forms so found, but a film with no such start may have missed as much. One-shot gaps are wider than self-consistent ones by 10% in TiO2, 32% in CeO2, and within 5% of them in our other compounds that had both."], "members": [{"member": "HfO2", "note": "A film that we count as having left this phase is 0.45 J/m² lower in r²SCAN+rVV10. Any faces with which it leaves its phase are passed over, so its faces needn't be those that it has at other thicknesses.", "r²SCAN+rVV10": 4.5, "one-shot HSE06": 5.59, "HSE06": 5.51}, {"member": "ZrO2", "note": "A film that we count as having left this phase is 0.55 J/m² lower in r²SCAN+rVV10. ZrO2's free Pbcn crystal isn't quite a minimum in r²SCAN+rVV10. Any faces with which it leaves its phase are passed over, so its faces needn't be those that it has at other thicknesses.", "r²SCAN+rVV10": 4.02, "one-shot HSE06": 5.17, "HSE06": 5.06}, {"member": "Hf0.5Zr0.5O2", "note": "A film that we count as having left this phase is 0.48 J/m² lower in r²SCAN+rVV10. Any faces with which it leaves its phase are passed over, so its faces needn't be those that it has at other thicknesses.", "r²SCAN+rVV10": 4.54, "one-shot HSE06": 5.63, "HSE06": 5.55}], "agreement": {"margin": 0.05, "all methods": {"on_each_member's_sign": {"agree": 3, "disagree": 0}, "on_each_pair's_order": {"agree": 2, "disagree": 0, "too_close_to_tell": 1}}, "one-shot HSE06 against r²SCAN+rVV10": {"on_each_member's_sign": {"agree": 3, "disagree": 0}, "on_each_pair's_order": {"agree": 2, "disagree": 0, "too_close_to_tell": 1}, "mean_difference": 1.11, "mean_absolute_difference_as_percent_of_the_mean_size": 25.5, "mean_absolute_difference_in_changes_between_members_as_percent_of_their_mean_size": 11.5}, "HSE06 against r²SCAN+rVV10": {"on_each_member's_sign": {"agree": 3, "disagree": 0}, "on_each_pair's_order": {"agree": 2, "disagree": 0, "too_close_to_tell": 1}, "mean_difference": 1.02, "mean_absolute_difference_as_percent_of_the_mean_size": 23.4, "mean_absolute_difference_in_changes_between_members_as_percent_of_their_mean_size": 5.8}}}, {"quantity": "the crystal's ionisation energy through the film's faces, as their mean, in eV", "methods_and_checks": ["Single points, in VASP unless another code is named, on r²SCAN+rVV10 structures that the learned potential PET-MAD searched, at 0 K with static nuclei. One-shot HSE06 is HSE06's energy and levels on r²SCAN+rVV10's orbitals, without self-consistency. The crystals' ionisation energies in HSE06, one-shot or self-consistent, against 9 from photoemission on oxides and GaN: 7% off on average (our mark is 10%), and 3 are too large in size; the changes between them are 71% off (mark 50%), and 24 of 27 go the right way. This missed our marks. A search with twice the effort, from another seed, found a lower form, by over 0.02 J/m², in 0 of 40 bare films that keep their phase. The largest gain was 0.00 J/m², or 0% of their mean surface energy. The records give the forms so found, but a film with no such start may have missed as much. One-shot gaps are wider than self-consistent ones by 10% in TiO2, 32% in CeO2, and within 5% of them in our other compounds that had both."], "members": [{"member": "HfO2", "note": "A film that we count as having left this phase is 0.45 J/m² lower in r²SCAN+rVV10. Any faces with which it leaves its phase are passed over, so its faces needn't be those that it has at other thicknesses.", "r²SCAN+rVV10": 8.15, "one-shot HSE06": 8.88, "HSE06": 8.88}, {"member": "ZrO2", "note": "A film that we count as having left this phase is 0.55 J/m² lower in r²SCAN+rVV10. ZrO2's free Pbcn crystal isn't quite a minimum in r²SCAN+rVV10. Any faces with which it leaves its phase are passed over, so its faces needn't be those that it has at other thicknesses.", "r²SCAN+rVV10": 7.89, "one-shot HSE06": 8.65, "HSE06": 8.67}, {"member": "Hf0.5Zr0.5O2", "note": "A film that we count as having left this phase is 0.48 J/m² lower in r²SCAN+rVV10. Any faces with which it leaves its phase are passed over, so its faces needn't be those that it has at other thicknesses.", "r²SCAN+rVV10": 7.94, "one-shot HSE06": 8.69, "HSE06": 8.69}], "agreement": {"margin": 0.05, "all methods": {"on_each_member's_sign": {"agree": 3, "disagree": 0}, "on_each_pair's_order": {"agree": 2, "disagree": 0, "too_close_to_tell": 1}}, "one-shot HSE06 against r²SCAN+rVV10": {"on_each_member's_sign": {"agree": 3, "disagree": 0}, "on_each_pair's_order": {"agree": 2, "disagree": 0, "too_close_to_tell": 1}, "mean_difference": 0.747, "mean_absolute_difference_as_percent_of_the_mean_size": 9.3, "mean_absolute_difference_in_changes_between_members_as_percent_of_their_mean_size": 11.5}, "HSE06 against r²SCAN+rVV10": {"on_each_member's_sign": {"agree": 3, "disagree": 0}, "on_each_pair's_order": {"agree": 2, "disagree": 0, "too_close_to_tell": 1}, "mean_difference": 0.753, "mean_absolute_difference_as_percent_of_the_mean_size": 9.4, "mean_absolute_difference_in_changes_between_members_as_percent_of_their_mean_size": 19.2}}}, {"quantity": "the mean surface stress, in N/m", "methods_and_checks": ["Single points, in VASP unless another code is named, on r²SCAN+rVV10 structures that the learned potential PET-MAD searched, at 0 K with static nuclei. One-shot HSE06 is HSE06's energy and levels on r²SCAN+rVV10's orbitals, without self-consistency. It hasn't been checked against measurements. A search with twice the effort, from another seed, found a lower form, by over 0.02 J/m², in 0 of 40 bare films that keep their phase. The largest gain was 0.00 J/m², or 0% of their mean surface energy. The records give the forms so found, but a film with no such start may have missed as much."], "members": [{"member": "HfO2", "note": "A film that we count as having left this phase is 0.45 J/m² lower in r²SCAN+rVV10. Any faces with which it leaves its phase are passed over, so its faces needn't be those that it has at other thicknesses.", "r²SCAN+rVV10": -2.37}, {"member": "ZrO2", "note": "A film that we count as having left this phase is 0.55 J/m² lower in r²SCAN+rVV10. ZrO2's free Pbcn crystal isn't quite a minimum in r²SCAN+rVV10. Any faces with which it leaves its phase are passed over, so its faces needn't be those that it has at other thicknesses.", "r²SCAN+rVV10": 3.05}, {"member": "Hf0.5Zr0.5O2", "note": "A film that we count as having left this phase is 0.48 J/m² lower in r²SCAN+rVV10. Any faces with which it leaves its phase are passed over, so its faces needn't be those that it has at other thicknesses.", "r²SCAN+rVV10": -2.15}]}]}